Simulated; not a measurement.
{"formula": "Au6Al2Ge", "space_group": "C2/m", "property": "optical response and colour of a metal", "method": {"name": "r²SCAN", "program": "dft", "known_error": "In our tests on 21 metals, its reflectance near 633 nm missed the measured one by 4 percentage points in the median, but by 19 to 28 in copper, TiN and AuAl₂, and in an earlier test by 38 in VN."}, "notes": ["The spectrum is that of independent particles, without local fields or spin–orbit coupling. The free electrons' damping isn't calculated, but taken as 0.1 eV. The transitions between bands are smeared by 0.1 eV, and their lifetimes, which would smooth peaks and dips, are left out.", "A reflectance is a flat surface's at normal incidence, and the colour is that of its mirror reflection in daylight. They and ε are means over polarisations. The film is free-standing and has that mean ε, and the sunlight is AM1.5G. The sphere is far smaller than the wavelength, and a value for a range is a mean over photon energy.", "r²SCAN puts the filled d bands of Au too high, so any transitions from them begin too low, in a true metal by some tenths of an eV.", "The lowest plasmon is taken as the first energy at which ε₁ rises through zero with an ε₂ under 2, or under 5 if that zero is sharp."], "structure": {"cell": {"a": 8.095, "b": 4.563, "c": 8.954, "beta": 99.13}, "sites": [["Au", "4i", 0.0976, 0, 0.7244], ["Au", "4i", 0.3447, 0, 0.0714], ["Au", "4i", 0.4082, 0, 0.628], ["Al", "4i", 0.2463, 0, 0.3533], ["Ge", "2a", 0, 0, 0]], "relaxed_in": "r²SCAN", "starting_structure": "a calculated one from the Alexandria database"}, "values": {"unscreened_plasma_energy_of_free_electrons_eV": 6.11, "least_unscreened_plasma_energy_over_polarisations_eV": 4.72, "polarisation_of_plasmon_and_onset": "in the direction in which the crystal conducts best", "lowest_plasmon_eV": null, "interband_onset_eV": null, "reflectance_percent": {"450 nm": 66, "550 nm": 71, "633 nm": 74, "650 nm": 74}, "permittivity_at_633_nm": {"ε1": -18, "ε2": 20}, "interband_ε2": {"0.5 eV": 85, "0.75 eV": 79, "1 eV": 50, "1.25 eV": 39, "1.5 eV": 32, "2 eV": 19, "3 eV": 9.8, "5 eV": 5.3}, "plasmonic_quality_−ε1/ε2_at_633_nm": 0.87, "colour_CIELAB": {"L*": 87, "a*": 1, "b*": 4, "C*": 4}, "sunlight_absorbed_by_an_opaque_piece_percent": 26, "daylight_through_a_10_nm_film_percent": 22, "width_of_hyperbolic_range_eV": 0.0, "absorption_of_a_small_sphere_in_water_um2_per_um3": {"400 to 700 nm": 15, "700 to 1350 nm": 2.9}, "mean_interband_ε2_from_800_to_2500_nm": 56}, "ground_state": {"method": "r²SCAN", "program": "dft", "energy_above_hull_meV_per_atom": 72, "magnetic_order": "none"}, "notes_on_the_results": {"notes": ["The free electrons' plasma energy is 6.11 eV (6.9 along b, 6.5 at 10° from a and 4.7 nearly perpendicular to the ab plane). The plasmon is given for light polarised in the direction in which the crystal conducts best. That polarisation's ε₁ first rises through zero at 9.72 eV, but with an ε₂ of 2.4 that is too damped to count as a plasmon. With such a loss a zero counts only if its width is under a fifth of its energy, and this one's width is more than that energy. That polarisation has no plasmon up to 21 eV.", "For light polarised in the direction in which the crystal conducts best, the ε₂ of the transitions between bands is already over 1 at 0.3 eV, the lowest energy that is looked at, so no onset is given.", "At 633 nm, depending on the polarisation, the reflectance runs from 70 to 79%, a contrast of 8 points by the unrounded values.", "The absorption of a small sphere of it in water has no strong, clear peak between 0.5 and 5 eV, but rises to 95 μm² per μm³ by 5 eV. The sphere's plasmon needs ε₁ near −3.5 and a small ε₂."]}, "run_times": {"this_property": ["r²SCAN single point with independent-particle optics (9 atoms, 384 k-points, 192-point k-mesh for the optics, 118 bands, k·p interpolation between the k-points): 2.0 min on 4 vCPUs (AMD EPYC)."]}}